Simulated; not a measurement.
{"formula": "C4H5CdN3O6", "space_group": "P2_1/c", "property": "electric field gradients and quadrupole couplings", "method": {"name": "r²SCAN+rVV10", "program": "dft", "known_error": "In our tests on 74 crystals, 83 quadrupole couplings of various elements lay typically 10% from the measured ones, and within 25% four times in five, though small ones can be far off."}, "notes": ["The gradients are for atoms at rest. Vzz is the tensor's principal value of largest size. A coupling is the size of eQVzz/h, for the isotope's tabulated quadrupole moment Q (Stone, IAEA, INDC(NDS)-0833, 2021). A site's number counts its element's sites in the structure's order.", "Our tests had no ²H, and no ¹⁴N in a molecule. Where water or a CH₃, NH₃ or NH₄ group turns, a measured coupling is an average, and can be far smaller.", "The remaining notes are on the crystal's structure and ground state.", "The gap in r²SCAN+rVV10 is typically 20 to 30% too narrow, by our tests."], "caution": "Some of these results are doubtful; see the notes after them.", "structure": {"cell": {"a": 7.395, "b": 9.946, "c": 10.518, "beta": 93.24}, "sites": [["Cd", "4e", 0.198, 0.0918, 0.321], ["C", "4e", 0.114, 0.1812, 0.0343], ["C", "4e", 0.2126, 0.0502, 0.0302], ["C", "4e", 0.3607, 0.6203, 0.5964], ["C", "4e", 0.4648, 0.7217, 0.6757], ["O", "4e", 0.0697, 0.2376, 0.9313], ["O", "4e", 0.0781, 0.0175, 0.6865], ["O", "4e", 0.0842, 0.2219, 0.1451], ["O", "4e", 0.2505, 0.5573, 0.9803], ["O", "4e", 0.4734, 0.7061, 0.7927], ["O", "4e", 0.4627, 0.1873, 0.389], ["N", "4e", 0.2534, 0.5141, 0.425], ["N", "4e", 0.2766, 0.5123, 0.6374], ["N", "4e", 0.3467, 0.6215, 0.4687], ["H", "4e", 0.065, 0.1158, 0.6702], ["H", "4e", 0.1469, 0.4908, 0.2691], ["H", "4e", 0.1942, 0.5357, 0.0605], ["H", "4e", 0.3714, 0.5902, 1.0042], ["H", "4e", 0.3987, 0.6902, 0.4057]], "relaxed_in": "r²SCAN+rVV10", "starting_structure": "a measured one from the Crystallography Open Database"}, "values": {"sites": {"Cd": {"Vzz_1e21_V_per_m2": -3.53, "asymmetry": 0.88}, "C1": {"Vzz_1e21_V_per_m2": 3.34, "asymmetry": 0.1}, "C2": {"Vzz_1e21_V_per_m2": -1.89, "asymmetry": 0.44}, "C3": {"Vzz_1e21_V_per_m2": -2.12, "asymmetry": 0.33}, "C4": {"Vzz_1e21_V_per_m2": 3.21, "asymmetry": 0.17}, "O1": {"Vzz_1e21_V_per_m2": -14.8, "asymmetry": 0.42, "isotope": "17O", "quadrupole_coupling_size_MHz": 9.16, "highest_NQR_line_MHz": 2.66}, "O2": {"Vzz_1e21_V_per_m2": -10.7, "asymmetry": 0.87, "isotope": "17O", "quadrupole_coupling_size_MHz": 6.62, "highest_NQR_line_MHz": 1.79}, "O3": {"Vzz_1e21_V_per_m2": -10.8, "asymmetry": 0.8, "isotope": "17O", "quadrupole_coupling_size_MHz": 6.66, "highest_NQR_line_MHz": 1.82}, "O4": {"Vzz_1e21_V_per_m2": -13.6, "asymmetry": 0.72, "isotope": "17O", "quadrupole_coupling_size_MHz": 8.43, "highest_NQR_line_MHz": 2.34}, "O5": {"Vzz_1e21_V_per_m2": -14.1, "asymmetry": 0.31, "isotope": "17O", "quadrupole_coupling_size_MHz": 8.76, "highest_NQR_line_MHz": 2.58}, "O6": {"Vzz_1e21_V_per_m2": -11.6, "asymmetry": 0.76, "isotope": "17O", "quadrupole_coupling_size_MHz": 7.2, "highest_NQR_line_MHz": 1.98}, "N1": {"Vzz_1e21_V_per_m2": -8.58, "asymmetry": 0.68, "Vzz_axis": "at 35° to its shortest bond (to C)", "isotope": "14N", "quadrupole_coupling_size_MHz": 4.24, "highest_NQR_line_MHz": 3.9}, "N2": {"Vzz_1e21_V_per_m2": -6.09, "asymmetry": 0.17, "Vzz_axis": "at 53° to its shortest bond (to C)", "isotope": "14N", "quadrupole_coupling_size_MHz": 3.01, "highest_NQR_line_MHz": 2.38}, "N3": {"Vzz_1e21_V_per_m2": 5.37, "asymmetry": 0.49, "Vzz_axis": "at 75° to the line to its nearest atom, an H", "isotope": "14N", "quadrupole_coupling_size_MHz": 2.65, "highest_NQR_line_MHz": 2.31}, "H1": {"Vzz_1e21_V_per_m2": 2.84, "asymmetry": 0.11, "isotope": "2H", "quadrupole_coupling_size_MHz": 0.196, "highest_NQR_line_MHz": 0.153}, "H2": {"Vzz_1e21_V_per_m2": 3.18, "asymmetry": 0.1, "isotope": "2H", "quadrupole_coupling_size_MHz": 0.22, "highest_NQR_line_MHz": 0.171}, "H3": {"Vzz_1e21_V_per_m2": 3.16, "asymmetry": 0.16, "isotope": "2H", "quadrupole_coupling_size_MHz": 0.218, "highest_NQR_line_MHz": 0.173}, "H4": {"Vzz_1e21_V_per_m2": 3.82, "asymmetry": 0.1, "isotope": "2H", "quadrupole_coupling_size_MHz": 0.264, "highest_NQR_line_MHz": 0.204}, "H5": {"Vzz_1e21_V_per_m2": 2.39, "asymmetry": 0.19, "isotope": "2H", "quadrupole_coupling_size_MHz": 0.165, "highest_NQR_line_MHz": 0.132}}}, "ground_state": {"method": "r²SCAN+rVV10", "program": "dft", "energy_above_hull_meV_per_atom": 127, "magnetic_order": "none"}, "notes_on_the_results": {"notes": ["By Löwdin's projections, N1's p orbital along the axis of Vzz holds 1.51 electrons, and the two across it 1.12 each on average; N2's p orbital along the axis of Vzz holds 1.57 electrons, and the two across it 1.21 each on average; N3's p orbital along the axis of Vzz holds 1.07 electrons, and the two across it 1.37 each on average. These counts move charge from anions to cations, so they compare only between sites with like neighbours, and to about 0.03 electron. In our tests such counts followed large changes of a gradient, but not always those of about 10%.", "Where the asymmetry is near 1, Vzz's sign and axis say little."]}, "run_times": {"this_property": ["r²SCAN+rVV10 single point with electric field gradients (76 atoms, 54 k-points): 42 s on 16 vCPUs (Intel Xeon).", "r²SCAN+rVV10 single point (76 atoms, 54 k-points): 62 s on 16 vCPUs (Intel Xeon).", "Together these used 28 vCPU-minutes."]}}